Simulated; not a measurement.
{"formula": "K2CdUS4", "space_group": "P2/m", "property": "band gap", "method": {"name": "HSE06, without phonons or spin–orbit coupling", "program": "dft", "known_error": "We have no test on such magnets, and in our tests on four magnetic dioxides of actinides HSE06 missed the measured gap by 0.3 eV on average."}, "notes": ["The least direct gap is taken within one spin.", "HSE06 with spin–orbit coupling isn't set up here for magnets.", "Spin–orbit coupling, which is left out, splits a partly filled f shell, and may change this gap markedly.", "Coordinates of k are in the reciprocal axes of the conventional cell.", "The remaining notes are on the crystal's structure and ground state.", "A partly filled 5f shell has several states in r²SCAN, and a calculation can end in one that is up to 0.1 eV per atom above the lowest, with another gap and another ranking of the magnetic orders.", "The ground state's moments on uranium are the spins alone, without the orbital moments that spin–orbit coupling brings. The real moments on uranium, and their order, may be quite different, or they may vanish.", "r²SCAN puts the filled 5f levels of uranium too high and the empty ones too low, so the real gap may be much wider than r²SCAN's.", "The ground state's two gaps alone don't show whether spin–orbit coupling has inverted the bands.", "r²SCAN+rVV10 can choose the wrong magnetic order, or give one to a crystal that really has none."], "caution": "The crystal's structure or ground state is in some doubt; see the notes after the results.", "structure": {"cell": {"a": 6.8, "b": 4.071, "c": 7.682, "beta": 108.54}, "sites": [["K", "1a", 0, 0, 0], ["K", "1e", 0.5, 0.5, 0], ["Cd", "1f", 0, 0.5, 0.5], ["U", "1g", 0.5, 0, 0.5], ["S", "2m", 0.2387, 0, 0.6996], ["S", "2n", 0.2721, 0.5, 0.2905]], "relaxed_in": "r²SCAN+rVV10", "starting_structure": "a calculated one from the Alexandria database"}, "values": {"band_gap_eV": 2.57, "gap_type": "indirect, but nearly direct", "valence_top_at": "Γ", "conduction_bottom_at": "zone-boundary point k = (0, 0.5, 0.5)", "least_direct_gap_eV": 2.59, "least_direct_gap_at": "Γ", "band_gap_with_spin_orbit_eV": null}, "ground_state": {"method": "r²SCAN+rVV10", "program": "dft", "energy_above_hull_meV_per_atom": 24, "band_gap_eV": 0.58, "band_gap_with_spin_orbit_eV": 0.38, "magnetic_order": "ferromagnetic", "kind_of_order_is_decided_in_this_method": false}, "notes_on_the_results": {"notes": ["Both edges belong to the majority spin.", "The remaining notes are on the crystal's structure and ground state.", "The magnetic order is undecided, since the lowest states are too close to rank with confidence."]}, "run_times": {"this_property": ["HSE06 single point with band energies, 2 runs (8 atoms, 45 k-points, bands at 10 k-points, spin-polarised): 4.7 to 5.6 min each on 16 vCPUs (Intel Xeon).", "PBEsol+U single point, 2 runs (8 atoms, 12 k-points, spin-polarised): 9 to 71 s each on 4 vCPUs (Intel Xeon).", "PBEsol+U search for the lowest filling of the orbitals (8 atoms, 12 k-points, spin-polarised, light settings): 2.9 min on 4 vCPUs (Intel Xeon).", "Together these used 3.0 vCPU-hours."]}}